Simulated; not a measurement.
{"formula": "ZnTa2O6", "space_group": "P321", "property": "piezoelectric response", "method": {"name": "r²SCAN, from the Berry phases and stresses of strained cells, the Born charges and the vibrations at Γ, at 0 K", "program": "dft", "known_error": "In our tests of r²SCAN on three crystals like wurtzite, d₃₃ was 2 to 20% from the measured one, and a soft crystal's coefficients, or those whose electrons' and atoms' parts largely cancel, can be much further off."}, "notes": ["The coefficients are the independent ones of one domain, in Voigt's notation, with x along a and y in the plane of a and b. e is for a held strain, and d for a free crystal. Both change sign in the inverted crystal.", "The values leave out spin–orbit coupling.", "The remaining notes are on the crystal's structure and ground state.", "In a wide-gap oxide of Ti, V, Nb, Ta, Mo or W, the gap in r²SCAN is typically 0 to 15% below the measured edge of absorption, by our tests."], "values": {"largest_longitudinal_e_C_per_m2": 0.17, "largest_longitudinal_d_pC_per_N": 0.8, "largest_shear_d_pC_per_N": 5.4, "size_of_hydrostatic_d_pC_per_N": 0.0, "largest_longitudinal_g_mV_m_per_N": 3.7, "largest_thickness_coupling_k2_percent": 0.0, "largest_shear_thickness_coupling_k2_percent": 0.5, "largest_clamped_film_e31f_C_per_m2": 0.84, "largest_harvesting_figure_GPa": 3.1, "e_C_per_m2": {"e11": 0.17, "e14": 0.67}, "d_pC_per_N": {"d11": 0.8, "d14": 5.3}, "elastic_constants_GPa": {"C11": 331, "C12": 152, "C13": 165, "C33": 346, "C44": 125, "C14": 4.1}}, "structure": {"cell": {"a": 8.702, "c": 4.572}, "sites": [["Zn", "1a", 0, 0, 0], ["Zn", "2d", "1/3", "2/3", 0.4902], ["Ta", "3e", 0.6371, 0, 0], ["Ta", "3f", 0.3027, 0, 0.5], ["O", "6g", 0.0995, 0.541, 0.7392], ["O", "6g", 0.111, 0.8786, 0.7624], ["O", "6g", 0.2105, 0.7805, 0.2557]], "relaxed_in": "r²SCAN", "starting_structure": "a calculated one from the Alexandria database"}, "ground_state": {"method": "r²SCAN", "program": "dft", "energy_above_hull_meV_per_atom": 17, "magnetic_order": "none"}, "notes_on_the_results": {"notes": ["The longitudinal e is largest in size along a, at +0.17 C/m². Of that, +0.02 comes from the electrons with the atoms held, and +0.15 from the atoms' shifts, to which the vibration at 194 cm⁻¹ (75% Ta, 14% Zn and 10% O, by kinetic energy) gives +0.16.", "A plate's most nearly longitudinal thickness vibration has a coupling k² of under 0.1%, however the plate is cut. A shear thickness vibration's k² is up to 0.5%, with the normal along (x, y, z) = (0.00, 0.90, 0.44). Its motion is along (x, y, z) = (1.00, 0.00, 0.00), with an e of 0.40 C/m² in size and a stiffness at zero field of 99.5 GPa. The static permittivity along that normal is 34.0.", "In a film that its substrate holds in the plane, the transverse coefficient e₃₁,f, which is the charge on its faces for a stretch in the plane, is up to 0.84 C/m² in size, with the film's normal along a. With that normal, e₃₁,f is −0.84 C/m² for a stretch along (x, y, z) = (0.00, 0.75, −0.66), against +0.50 for one across that. Of the −0.84, −0.18 comes from the electrons with the atoms held, and −0.66 from the atoms' shifts, to which the vibration at 271 cm⁻¹ (85% O, by kinetic energy) gives −0.52. The harvesting figure e₃₁,f²/ε is up to 3.1 GPa, with the normal along a, where the film's relative permittivity is 25.5.", "In size, the largest longitudinal d is 0.8 pC/N, along a. The largest voltage coefficient g of a plate with electrodes on its faces, which is d over the free crystal's permittivity, both along its normal, is 3.7 mV m/N, along a. The largest shear coefficient of any cut is 5.4 pC/N in size, with the field along (x, y, z) = (0.00, −0.99, 0.15), and the shear in the plane normal to the field. The crystal isn't polar, so an equal pressure on all sides gives no polarisation.", "The remaining notes are on the crystal's structure and ground state.", "The crystal lies 17 meV per atom above another structure of this formula, a measured one (COD 2002311) in space group Pbcn."]}, "run_times": {"this_property": ["r²SCAN DFPT Γ-point phonons, permittivity and Born charges with their ground state (27 atoms, 36 k-points, further k-points of its own for the field's response): 83 s on 16 vCPUs (AMD EPYC).", "r²SCAN single point with Berry-phase polarisation, 5 runs (27 atoms, 54 k-points): 23 to 30 s each on 4 vCPUs (AMD EPYC), summing to 2.3 min.", "Together these used 31 vCPU-minutes."]}}